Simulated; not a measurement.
{"formula": "TlInCr2O8", "space_group": "P-3m1", "property": "band gap", "method": {"name": "HSE06, without phonons or spin–orbit coupling, but for the values that name the coupling", "program": "dft", "known_error": "We have no test on chromates, and in our tests on 35 oxides of other early transition metals with wide gaps, HSE06 lay 1.0 eV above the measured edge of absorption on average."}, "notes": ["The chromate ion also absorbs light below this gap, by an excitation within the ion, so the gap is no edge of absorption.", "The change that spin–orbit coupling makes to the gap is from HSE06 made self-consistent with it."], "structure": {"cell": {"a": 5.599, "c": 7.5}, "sites": [["Tl", "1a", 0, 0, 0], ["In", "1b", 0, 0, 0.5], ["Cr", "2d", "1/3", "2/3", 0.2539], ["O", "2d", "1/3", "2/3", 0.0412], ["O", "6i", 0.1717, 0.8283, 0.3238]], "relaxed_in": "r²SCAN", "starting_structure": "a calculated one from the Alexandria database"}, "values": {"band_gap_eV": 4.03, "gap_type": "indirect", "valence_top_at": "H", "conduction_bottom_at": "L", "least_direct_gap_eV": 4.09, "least_direct_gap_at": "L", "band_gap_with_spin_orbit_eV": 4.02, "least_direct_gap_with_spin_orbit_eV": 4.08}, "ground_state": {"method": "r²SCAN", "program": "dft", "energy_above_hull_meV_per_atom": 12, "band_gap_eV": 3.04, "band_gap_with_spin_orbit_eV": 3.04, "magnetic_order": "none"}, "notes_on_the_results": {"notes": ["The remaining notes are on the crystal's structure and ground state.", "The crystal lies 12 meV per atom above another structure of this formula, one from our own calculations in space group C2/m."]}, "run_times": {"this_property": ["HSE06 single point with band energies, 2 runs (12 atoms): 11 s (18 k-points, bands at 1 k-point) and 21 s (36 k-points, bands at 4 k-points) on 16 vCPUs (Intel Xeon).", "HSE06+SOC single point with band energies (12 atoms, 18 k-points, bands at 1 k-point): 92 s on 16 vCPUs (Intel Xeon).", "Together these used 33 vCPU-minutes."]}}